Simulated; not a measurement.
{"formula": "MgCd4Se5", "space_group": "I-4", "property": "Seebeck coefficient against doping and temperature", "of": {"carriers": "electrons"}, "method": {"name": "Boltzmann equation at a constant relaxation time, on HSE06's bands with spin–orbit coupling, as our own script fitted them to its levels and r²SCAN's", "program": "The DFT code and BoltzTraP2 26.3.1", "known_error": "In our only tests with gaps over 1 eV in r²SCAN, on three oxides and TiCoSb, whose gaps reach 2.2 eV, it fell short of all 14 measured coefficients, typically by a third."}, "notes": ["BoltzTraP2 interpolated the bands from 144 k-points that symmetry leaves distinct, and misses further points near the edges by about 1 meV.", "Each mass is that of one parabolic band with as many electrons and the same conductivity or Seebeck coefficient.", "The values without an axis are for grains of all orientations side by side.", "While one sign of carrier conducts, the coefficient depends on how the relaxation time changes with energy, and not on its length. The second set of values has scattering in proportion to the density of states, which in doped crystals missed measurements by more, nearly always falling short, and sometimes had the wrong sign.", "The highest power factor is sought among the dopings of 10¹⁷ to 10²¹ per cm³ that give the coefficient the carriers' own sign, and leave the Fermi level within 0.5 eV of the gap.", "Doping only moves the Fermi level in the static crystal's bands, which is crude at 10²¹ per cm³. Phonon drag and polarons are left out, and whether the crystal can be so doped or so heated isn't calculated.", "The remaining notes are on the crystal's structure and ground state.", "The gap in r²SCAN+rVV10 is typically 20 to 30% too narrow, by our tests."], "caution": "Some of these results are doubtful; see the notes after them.", "structure": {"cell": {"a": 9.589, "c": 6.065}, "sites": [["Mg", "2a", 0, 0, 0], ["Cd", "8g", 0.1003, 0.2984, 0.5008], ["Se", "2c", 0, 0.5, 0.25], ["Se", "8g", 0.0973, 0.8044, 0.757]], "relaxed_in": "r²SCAN+rVV10", "starting_structure": "a calculated one, made by putting other elements into a structure from the Materials Project or the Crystallography Open Database and relaxing it with the learned potential PET-OMat"}, "values": {"net_doping_per_cm3": [1e+18, 1e+19, 1e+20, 1e+21], "seebeck_coefficient_microvolt_per_K": {"300 K": [-244, -88, -23, null], "600 K": [-334, -154, -47, null], "900 K": [-389, -202, -70, null]}, "seebeck_coefficient_with_scattering_by_density_of_states_microvolt_per_K": {"300 K": [-195, -55, -7, null], "600 K": [-280, -106, -16, null], "900 K": [-331, -147, -26, null]}, "seebeck_coefficient_by_axis_microvolt_per_K": {"a": {"300 K": [-244, -88, -24, null], "600 K": [-334, -154, -47, null], "900 K": [-389, -202, -70, null]}, "c": {"300 K": [-244, -88, -23, null], "600 K": [-334, -154, -47, null], "900 K": [-389, -202, -70, null]}}, "conductivity_over_relaxation_time_1e18_per_ohm_m_s": {"300 K": [0.19, 1.8, 13, null], "600 K": [0.18, 1.7, 13, null], "900 K": [0.17, 1.6, 13, null]}, "conductivity_over_relaxation_time_by_axis_1e18_per_ohm_m_s": {"a": {"300 K": [0.19, 1.8, 13, null], "600 K": [0.18, 1.7, 13, null], "900 K": [0.17, 1.6, 13, null]}, "c": {"300 K": [0.19, 1.8, 13, null], "600 K": [0.18, 1.7, 13, null], "900 K": [0.17, 1.6, 13, null]}}, "fermi_level_above_the_conduction_band_bottom_eV": {"300 K": [0.0, 0.11, 0.45, null], "600 K": [-0.07, 0.09, 0.44, null], "900 K": [-0.15, 0.05, 0.43, null]}, "conductivity_mass_in_electron_masses": {"300 K": [0.15, 0.16, 0.21, null], "600 K": [0.16, 0.16, 0.22, null], "900 K": [0.17, 0.17, 0.22, null]}, "seebeck_mass_in_electron_masses": {"300 K": [0.14, 0.14, 0.17, null], "600 K": [0.14, 0.15, 0.17, null], "900 K": [0.15, 0.15, 0.17, null]}, "highest_power_factor_over_relaxation_time_1e10_W_per_m_K2_s": {"300 K": 1.5, "600 K": 4.1, "900 K": 7.4}, "doping_at_that_power_factor_per_cm3": {"300 K": 4e+18, "600 K": 1e+19, "900 K": 3e+19}, "seebeck_coefficient_at_that_power_factor_microvolt_per_K": {"300 K": -134, "600 K": -134, "900 K": -136}, "gap_of_these_bands_eV": 1.81}, "ground_state": {"method": "r²SCAN+rVV10", "program": "dft", "energy_above_hull_meV_per_atom": 6, "magnetic_order": "none"}, "notes_on_the_results": {"notes": ["The bands are r²SCAN's, corrected by a fit to HSE06's own levels at 36 k-points. Near the edges the fit misses a point that is left out of it by about 1 meV, on average.", "The bands have a gap of 1.81 eV, against a gap of 1.39 eV in r²SCAN with spin–orbit coupling.", "Within 0.3 eV of their bottom, the conduction bands have minima at Γ (one valley).", "A null Seebeck coefficient at one doping is where the Fermi level would lie over 0.5 eV beyond the gap, which wasn't calculated."]}, "run_times": {"this_property": ["r²SCAN single point, 2 runs (10 atoms): 7 s (32 k-points) and 14 s (160 k-points) on 4 vCPUs (AMD EPYC).", "r²SCAN single point with band energies, 2 runs (10 atoms, 32 k-points): 7 s (bands at 3 k-points) and 23 s (bands at 45 k-points) on 4 vCPUs (AMD EPYC).", "r²SCAN+SOC single point with band energies, 5 runs (10 atoms, 32 k-points): from 13 s (bands at 6 k-points) to 48 s (bands at 75 k-points) on 16 vCPUs (AMD EPYC), summing to 2.3 min.", "Gaussian-process model of a hybrid's correction to the bands, 3 runs: 1 s each on 4 vCPUs (AMD EPYC), summing to 3 s.", "HSE06+SOC single point with band energies, 5 runs (10 atoms, 3×3×3 k-mesh, bands at 6 k-points, light settings): 91 s to 1.8 min each on 32 vCPUs (AMD EPYC), summing to 8.1 min.", "BoltzTraP2, band interpolation and Boltzmann transport (10 atoms, 14 bands, 144 irreducible k-points): 9 s on 4 vCPUs (AMD EPYC).", "BoltzTraP2, band interpolation and search for valleys (10 atoms, 14 bands, 144 irreducible k-points): 5 s on 4 vCPUs (AMD EPYC).", "Together these used 5.0 vCPU-hours."]}}